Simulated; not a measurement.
{"formula": "CaSnSe2", "space_group": "P4/mmm", "property": "relaxed structure and formation energy", "method": {"name": "r²SCAN+rVV10", "program": "dft", "known_error": "On compounds with a large volume per atom in our tests, it missed measured formation enthalpies by 0.06 eV per atom and volumes by 1.7% on average. Its competing phases and elements may have used any of our builds. Put on one zero, their energies agreed within 0.13 meV per atom in nine of ten, but about one magnetic run in fifty ended in another state."}, "notes": ["A learned potential took the relaxation's first steps, and DFT finished it. No distortion of lower symmetry was looked for, except any that an order of spins or orbitals brings, so the crystal may be unstable against one.", "The values with spin–orbit coupling rest on a further run, with no atom moved. All the others leave it out.", "The hull is built from a list of measured and predicted phases of these elements, in the same method. Most of those were relaxed by a learned potential and then loosely by DFT, which in a few left the potential's cell as it was.", "A label such as Se1 counts that element's sites, in the structure's order.", "The formation energy is relative to fcc Ca, grey Sn and trigonal Se.", "Our list of phases has no other structure of this formula, so none was compared.", "Its two gaps alone don't show whether spin–orbit coupling has inverted the bands."], "caution": "Some of these results are doubtful; see the notes after them.", "values": {"formation_energy_eV_per_atom": -1.383, "energy_above_hull_meV_per_atom": 24, "cohesive_energy_eV_per_atom": 4.15, "band_gap_eV": 0.0, "states_at_fermi_level_per_eV_per_atom": 0.002, "unenhanced_sommerfeld_coefficient_mJ_per_K2_per_mol_of_atoms": 0.006, "density_g_per_cm3": 4.98, "volume_Å3_per_atom": 26.41, "magnetic_order": "none", "formation_energy_with_spin_orbit_eV_per_atom": -1.377, "band_gap_with_spin_orbit_eV": 0.12, "dimensions_of_bonding": 3, "is_polar": false, "nearest_neighbours_Å": {"Ca–Se": 2.98, "Sn–Se": 2.98}, "neighbours": {"Ca": "6 Se at 2.98 Å [CaSe₆ octahedron]", "Sn": "6 Se at 2.98 Å [SnSe₆ octahedron]", "Se1": "4 Sn at 2.98 Å and 2 Ca at 2.98 Å", "Se2": "4 Ca at 2.98 Å and 2 Sn at 2.98 Å"}, "lowest_mixture_of_other_formulas": [{"formula": "CaSe", "space_group": "Fm-3m", "share_of_atoms": 0.5, "formation_energy_eV_per_atom": -2.337, "structure_is_from": "the Materials Project"}, {"formula": "SnSe", "space_group": "Pnma", "share_of_atoms": 0.5, "formation_energy_eV_per_atom": -0.478, "structure_is_from": "the Materials Project"}], "energy_above_that_mixture_meV_per_atom": 24}, "structure": {"cell": {"a": 4.21, "c": 5.959}, "sites": [["Ca", "1a", 0, 0, 0], ["Sn", "1d", 0.5, 0.5, 0.5], ["Se", "1b", 0, 0, 0.5], ["Se", "1c", 0.5, 0.5, 0]], "relaxed_in": "r²SCAN+rVV10", "before_relaxation": {"source": "a calculated one, made by putting other elements into a structure from the Materials Project or the Crystallography Open Database and relaxing it with the learned potential PET-OMat", "space_group": "P4/mmm", "cell": {"a": 4.258, "c": 6.042}, "sites": [["Ca", "1a", 0, 0, 0], ["Sn", "1d", 0.5, 0.5, 0.5], ["Se", "1b", 0, 0, 0.5], ["Se", "1c", 0.5, 0.5, 0]]}}, "notes_on_the_results": {"notes": ["The states at the Fermi level are averaged over about 0.1 eV. The mesh of k-points doesn't resolve so few, so they and the Sommerfeld coefficient are only rough.", "Through its 6 Se, Ca shares edges with 4 Ca and 8 Sn, and corners with 6 Ca (Ca–Se–Ca 180°). Through its 6 Se, Sn shares edges with 8 Ca and 4 Sn, and corners with 6 Sn (Sn–Se–Sn 180°).", "The relaxed crystal is itself among the listed phases, one from Alexandria.", "No moments survive from a start with parallel spins.", "Any gap is under 0.05 eV, as the valence and conduction bands touch or nearly do.", "Its bands, in r²SCAN+rVV10, touch or overlap only slightly, and that functional can close a real gap."]}, "run_times": {"relaxation_and_ground_state": ["r²SCAN+rVV10 single point, 2 runs (4 atoms): 5 s (96 k-points, spin-polarised) and 8 s (392 k-points) on 4 vCPUs.", "r²SCAN+rVV10 relaxation, 2 runs (4 atoms): 7 s (245 k-points, 5 steps) and 14 s (392 k-points, 3 steps) on 4 vCPUs (Intel Xeon).", "r²SCAN+rVV10 single point with band energies, 5 runs (4 atoms, 216 k-points): from 5 s (bands at 21 k-points) to 15 s (bands at 605 k-points) on 4 vCPUs, summing to 41 s.", "r²SCAN+rVV10 single point with density of states (4 atoms, 1,372 k-points): 21 s on 4 vCPUs (Intel Xeon 6975P-C).", "r²SCAN+rVV10+SOC single point with density of states (4 atoms, 1,372 k-points): 2.1 min on 4 vCPUs (Intel Xeon 6975P-C).", "r²SCAN+rVV10+SOC single point with band energies, 2 runs (4 atoms, 1,372 k-points): 20 s (bands at 10 k-points) and 27 s (with a search for the band edges over many further k-points) on 4 vCPUs (Intel Xeon 6975P-C).", "Together these used 18 vCPU-minutes."]}}